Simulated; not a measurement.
{"formula": "NaGdF4", "space_group": "I4_1/amd", "property": "magnetic ground state among collinear orders", "method": {"name": "r²SCAN", "program": "dft", "known_error": "On compounds whose moments are Gd's in our tests, it told rightly whether a magnet has a net moment or is an antiferromagnet in 74 of 88, and gave a net moment to 14 of the 68 antiferromagnets. Its competing phases and elements may have used any of our builds. Put on one zero, their energies agreed within 0.13 meV per atom in nine of ten, but about one magnetic run in fifty ended in another state."}, "notes": ["The moments are spins alone, and a site's is that within a sphere whose radius is about 0.4 of its atom's shortest bond.", "The gap of a halide in r²SCAN is typically 25 to 35% too narrow, by our tests."], "caution": "Some of these results are doubtful; see the notes after them.", "values": {"magnetic_order": "ferromagnetic", "kind_of_order_is_decided_in_this_method": false, "net_moment_μB_per_formula_unit": 7.0, "magnetisation_T": 1.0, "site_moments_μB": {"Gd": 6.88}}, "structure": {"origin_choice": 2, "cell": {"a": 5.468, "c": 10.881}, "sites": [["Na", "4a", 0, 0.75, 0.125], ["Gd", "4b", 0, 0.25, 0.375], ["F", "16f", 0.2645, 0, 0]], "relaxed_in": "r²SCAN", "starting_structure": "a calculated one from the Open Quantum Materials Database"}, "ground_state": {"method": "r²SCAN", "program": "dft", "energy_above_hull_meV_per_atom": 25}, "notes_on_the_results": {"notes": ["The lowest orders that were compared lie within 1 meV per magnetic atom of each other, so in this method the crystal would order only below about 10 K, if at all, unless other pairs of spins couple more strongly.", "The crystal lies 25 meV per atom above another structure of this formula, one from the Materials Project in space group P1.", "The magnetic order is undecided, since the lowest states are too close to rank with confidence. One of them has opposed spins and no net moment, and the values are for another.", "This is the lowest state found from six collinear starts. The gap depends on the order: in r²SCAN and on the same k-points, another state, with opposed spins and no net moment, has a gap that is 0.18 eV wider."]}}